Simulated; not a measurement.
{"series": "Rh(acac)(CO)2* + O* → Rh(acac)(CO)* + CO2* (acac is acetylacetonate, C5H7O2), on the clean faces of conductors", "what_changes": "the face", "about": "These values are gathered from the members' own records, and the series may have further members that aren't given here. A pair of members is compared in the methods that have both. The methods disagree on it if two put it in opposite orders, each by more than any stated margin, and it's otherwise too close to tell if one is within that margin. Signs are counted likewise. A percentage is null where the mean size is within the margin. Agreement between methods doesn't show that they're right.", "quantities": [{"quantity": "the reaction's energy, in eV", "methods_and_checks": ["Plane-wave PAW DFT. rev-vdW-DF2 made the structures and vibrations, from starts that learned potentials proposed, and r²SCAN+rVV10, optB88-vdW and RPBE are single points on those structures. optB88-vdW is close kin to rev-vdW-DF2, so their agreement shows little, and RPBE has no dispersion, so it binds large fragments too weakly. A star marks what is adsorbed. Each fragment is alone in its cell on a clean face, where a film that grows is crowded and rough. Energies are electronic, with no zero-point energy unless they say so. Against 9 binding energies of H, O and small molecules on Ru, Rh and Ir, derived from measurements, the mean absolute error was 0.33 eV (29% of the mean size) in rev-vdW-DF2, 0.49 (43%) in r²SCAN+rVV10, 0.33 (29%) in optB88-vdW and 0.29 (25%) in RPBE. In rev-vdW-DF2, all of them were too strong. RPBE's error is mostly that of NH₃ and two alkanes, which it binds too weakly or not at all. In rev-vdW-DF2, 7 differences between them of over 0.2 eV (0.61 on average) were 25% off, and 100% had the right sign. So rev-vdW-DF2 missed our pass mark (0.2 eV and 25%, with differences under 50% off and 85% right in sign). Trends between faces are barely tested. No measured case had a halogen, a precursor or a large ligand, or was on Mo or a compound. In all 26 whole reactions that were checked against tabulated enthalpies (of metal halides, carbonyls and RuO₄), all four methods put the way from the gaseous precursor to the film too far uphill, by a mean 1.6 to 1.9 eV a molecule (47% to 57% of the mean size). Their spread doesn't show this error, and how it's shared among the steps is unknown."], "members": [{"member": "Rh(100)", "rev-vdW-DF2": 0.59, "r²SCAN+rVV10": 0.61, "optB88-vdW": 0.63, "RPBE": 0.55}, {"member": "Rh(111)", "rev-vdW-DF2": 0.83, "r²SCAN+rVV10": 1.02, "optB88-vdW": 0.78, "RPBE": 0.21}, {"member": "Rh(211)", "rev-vdW-DF2": 0.36, "r²SCAN+rVV10": 0.21, "optB88-vdW": 0.45, "RPBE": 0.68}], "agreement": {"margin": 0.05, "all methods but RPBE": {"on_each_member's_sign": {"agree": 3, "disagree": 0}, "on_each_pair's_order": {"agree": 3, "disagree": 0}}, "all methods": {"on_each_member's_sign": {"agree": 3, "disagree": 0}, "on_each_pair's_order": {"agree": 0, "disagree": 3}}, "r²SCAN+rVV10 against rev-vdW-DF2": {"on_each_member's_sign": {"agree": 3, "disagree": 0}, "on_each_pair's_order": {"agree": 3, "disagree": 0}, "mean_difference": 0.02, "mean_absolute_difference_as_percent_of_the_mean_size": 20.2, "mean_absolute_difference_in_changes_between_members_as_percent_of_their_mean_size": 72.3}, "optB88-vdW against rev-vdW-DF2": {"on_each_member's_sign": {"agree": 3, "disagree": 0}, "on_each_pair's_order": {"agree": 3, "disagree": 0}, "mean_difference": 0.0267, "mean_absolute_difference_as_percent_of_the_mean_size": 10.1, "mean_absolute_difference_in_changes_between_members_as_percent_of_their_mean_size": 29.8}, "RPBE against rev-vdW-DF2": {"on_each_member's_sign": {"agree": 3, "disagree": 0}, "on_each_pair's_order": {"agree": 0, "disagree": 3}, "mean_difference": -0.113, "mean_absolute_difference_as_percent_of_the_mean_size": 55.1, "mean_absolute_difference_in_changes_between_members_as_percent_of_their_mean_size": 200.0}}}, {"quantity": "the barrier, as the rise from the reactants to the highest of them, the top and the products, in eV", "methods_and_checks": ["Plane-wave PAW DFT. rev-vdW-DF2 made the structures and vibrations, from starts that learned potentials proposed, and r²SCAN+rVV10, optB88-vdW and RPBE are single points on those structures. optB88-vdW is close kin to rev-vdW-DF2, so their agreement shows little, and RPBE has no dispersion, so it binds large fragments too weakly. A star marks what is adsorbed. Each fragment is alone in its cell on a clean face, where a film that grows is crowded and rough. Energies are electronic, with no zero-point energy unless they say so. Against 15 barriers of small molecules on Ru, Rh, Ir and NiAl, derived from measurements (three are those of functionals that match molecular beams, one of them RPBE), the mean absolute error was 0.41 eV (46% of the mean size) in rev-vdW-DF2, 0.50 (55%) in r²SCAN+rVV10, 0.35 (39%) in optB88-vdW and 0.16 (18%) in RPBE. On average rev-vdW-DF2 put the 7 from the gas 0.56 eV (77%) too low, the 5 splittings on the surface 0.29 eV (31%) too low and the 3 recombinations 0.28 eV (22%) too high. In rev-vdW-DF2, 29 differences between them of over 0.2 eV (0.87 on average) were 58% off, and 86% had the right sign. So rev-vdW-DF2 missed our pass mark (0.2 eV and 25%, with differences under 50% off and 85% right in sign). RPBE met it. Trends between faces are barely tested. No measured case had a halogen, a precursor or a large ligand, or was on Mo or a silicide. In all 26 whole reactions that were checked against tabulated enthalpies (of metal halides, carbonyls and RuO₄), all four methods put the way from the gaseous precursor to the film too far uphill, by a mean 1.6 to 1.9 eV a molecule (47% to 57% of the mean size). Their spread doesn't show this error, and how it's shared among the steps is unknown."], "members": [{"member": "Rh(100)", "rev-vdW-DF2": 1.71, "r²SCAN+rVV10": 1.92, "optB88-vdW": 1.6, "RPBE": 1.4}, {"member": "Rh(111)", "rev-vdW-DF2": 1.23, "r²SCAN+rVV10": 1.29, "optB88-vdW": 1.23, "RPBE": 1.32}, {"member": "Rh(211)", "note": "On the lowest proposed path DFT couldn't converge this step's saddle, so the barrier is only an estimate, which may be too high or too low. ", "rev-vdW-DF2": 1.97, "r²SCAN+rVV10": 1.99, "optB88-vdW": 2.03, "RPBE": 2.47}], "agreement": {"margin": 0.05, "all methods but RPBE": {"on_each_member's_sign": {"agree": 3, "disagree": 0}, "on_each_pair's_order": {"agree": 3, "disagree": 0}}, "all methods": {"on_each_member's_sign": {"agree": 3, "disagree": 0}, "on_each_pair's_order": {"agree": 3, "disagree": 0}}, "r²SCAN+rVV10 against rev-vdW-DF2": {"on_each_member's_sign": {"agree": 3, "disagree": 0}, "on_each_pair's_order": {"agree": 3, "disagree": 0}, "mean_difference": 0.0967, "mean_absolute_difference_as_percent_of_the_mean_size": 5.9, "mean_absolute_difference_in_changes_between_members_as_percent_of_their_mean_size": 25.7}, "optB88-vdW against rev-vdW-DF2": {"on_each_member's_sign": {"agree": 3, "disagree": 0}, "on_each_pair's_order": {"agree": 3, "disagree": 0}, "mean_difference": -0.0167, "mean_absolute_difference_as_percent_of_the_mean_size": 3.5, "mean_absolute_difference_in_changes_between_members_as_percent_of_their_mean_size": 23.0}, "RPBE against rev-vdW-DF2": {"on_each_member's_sign": {"agree": 3, "disagree": 0}, "on_each_pair's_order": {"agree": 3, "disagree": 0}, "mean_difference": 0.0933, "mean_absolute_difference_as_percent_of_the_mean_size": 18.3, "mean_absolute_difference_in_changes_between_members_as_percent_of_their_mean_size": 109.5}}}]}